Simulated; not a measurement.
{"formula": "MnFe2F6", "space_group": "P4_2/mnm", "property": "band gap and magnetic moments under pressure", "method": {"name": "r²SCAN+U (U = 1.7 eV on Mn and 2.5 eV on Fe), from cells of slightly less and more volume with the shape and atoms relaxed, at 0 K", "program": "dft", "known_error": "In our tests of r²SCAN on nine mostly stiff crystals without moments, the gap's dE/d ln V was on average 1.0 eV from the measured one and its dE/dP 7 meV per GPa, though a soft crystal's error per GPa can be many times that, and those tests say nothing of a magnet's slopes."}, "notes": ["The remaining notes are on the crystal's structure and ground state.", "In our tests on five chlorides and bromides, the gap in r²SCAN with a U was up to 1.5 eV too narrow. We have tested no fluoride, whose gap may be several eV too narrow.", "r²SCAN+U can choose the wrong magnetic order, or give one to a crystal that really has none."], "caution": "Some of these results are doubtful; see the notes after them.", "structure": {"cell": {"a": 4.768, "c": 9.95}, "sites": [["Mn", "2a", 0, 0, 0], ["Fe", "4e", 0, 0, 0.3334], ["F", "4f", 0.3071, 0.3071, 0], ["F", "8j", 0.2986, 0.2986, 0.3322]], "relaxed_in": "r²SCAN+U (U = 1.7 eV on Mn and 2.5 eV on Fe)", "starting_structure": "a calculated one from the Alexandria database"}, "values": {"gap_slope_with_pressure_meV_per_GPa": 9.7, "gap_slope_with_log_volume_eV": -1.0, "least_direct_gap_slope_with_log_volume_eV": -1.53, "log_moment_slope_with_log_volume": 0.06, "hydrostatic_bulk_modulus_GPa": 103}, "ground_state": {"method": "r²SCAN+U", "program": "dft", "energy_above_hull_meV_per_atom": 2, "band_gap_eV": 2.86, "magnetic_order": "antiferromagnetic"}, "notes_on_the_results": {"notes": ["With 2% less and more volume (steps of 0.02 in ln V), and the shape and atoms relaxed, in the same magnetic order, the pressure changes by +2.15 and −1.97 GPa, which is a bulk modulus of 103 GPa. Each 1% of volume changes a by 0.40% and c by 0.20%.", "The r²SCAN+U gap changes by +21 meV when squeezed and by −19 meV when stretched, so dE/d ln V is −1.00 eV and dE/dP is 9.7 meV per GPa.", "The least direct gap changes by +28 meV when squeezed and by −33 meV when stretched, so its dE/d ln V is −1.53 eV and its dE/dP is 14.8 meV per GPa.", "The integral of the spin density's size, which is 1.40 μB per atom, changes by −0.13% when squeezed and by +0.12% when stretched, so d ln m/d ln V is 0.06.", "A slope of under 1 eV in the volume is within the method's error, so even its sign is unsure."]}, "run_times": {"this_property": ["r²SCAN+U relaxation in a fixed cell, 5 runs (18 atoms, 192 k-points, spin-polarised): from 21 s (1 step) to 53 s (4 steps) on 16 vCPUs (AMD EPYC), summing to 2.8 min.", "r²SCAN+U single point with band energies, 3 runs (18 atoms, 192 k-points, bands at 30 k-points, spin-polarised): 16 to 20 s each on 16 vCPUs (AMD EPYC), summing to 55 s.", "Together these used 59 vCPU-minutes."]}}